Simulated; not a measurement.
{"title": "H(g) + H* → H₂(g), at a surface N adatom on H-covered InN(0001)-2×2 with N adatoms", "sort": "abstraction by a radical", "process": "epitaxy on InN from the vapour, or its doping, pretreatment or contamination", "equation": "H(g) + H* → H₂(g)", "surface": "H-covered InN(0001)-2×2 with N adatoms: the face that ends in In, with one adatom over a hollow and one rest atom in each 2×2 unit. Each dangling bond bears H. The site is a surface N atom. In the equation, * marks a group on the surface.", "molecules": ["atomic hydrogen"], "series": [{"series": "abstraction by a radical, as the crystal changes (reaction: H(g) + H* → H₂(g); face: (0001)-2×2 with N adatoms; cover of the other sites: H; at a surface N adatom)", "what_changes": "the crystal", "here": "InN"}, {"series": "abstraction by a radical, as the face changes (reaction: H(g) + H* → H₂(g); crystal: InN; cover of the other sites: H)", "what_changes": "the face", "here": "(0001)-2×2 with N adatoms, at a surface N adatom"}, {"series": "abstraction by a radical, as the reaction changes (crystal: InN; face: (0001)-2×2 with N adatoms; cover of the other sites: H; at a surface N adatom)", "what_changes": "the reaction", "here": "H(g) + H* → H₂(g)"}], "method": {"slab": "The slab has 8 atomic layers, and was built at the bulk's r²SCAN+rVV10 lattice constants. Its lowest two layers are held, as is the underside's ending of H on three dangling bonds in four and BF₃ on the fourth. The top's reconstruction and cover were chosen, and weren't tested against others. For this record DFT relaxed all but the 45 held atoms of the slab's 126 (In₄₈B₃N₅₁H₁₅F₉), in a periodic cell of 12.25 by 12.25 Å at 120° (1.30 nm²) that is 30 Å high.", "dft": "Plane-wave PAW DFT in our DFT code, with a cutoff of 570 eV (around which the plane waves fade out), a 2×2 mesh of k-points shifted from Γ by 0.5 and 0.5 of a step, Gaussian smearing of 0.02 eV and a dipole correction. Each gas is one molecule in a box, at the same cutoff. Structures were converged on r²SCAN+rVV10's own forces, to 0.03 eV/Å unless a doubt says otherwise, by our optimiser, in which a learned potential only chooses the next point. Each energy is then a single point with a search for lower electronic states, magnetic ones included. The values in HSE06-D3(BJ), rev-vdW-DF2 and RPBE are such single points on r²SCAN+rVV10's structures, and not those methods' own minima or saddles. RPBE has no dispersion term, so can put a state that dispersion binds, as it does a large adsorbed molecule, far too high.", "search": "Paths were searched with the potential PET-MAD (PET-MAD-S 1.6, learned from r²SCAN without spin), with D3(BJ) added. From 1 choice of reacting atoms it relaxed 80 poses with the bonds half made, tried to climb from 1 of them to saddles, and drove the bonds from 10 other starts, and found 10 paths, repeats included. One of the lowest paths was then tried in DFT. Each saddle has a negative curvature in DFT, and was followed down on both sides. A lower path, or another reaction altogether, may exist. Any barrier between the gas and the path's start wasn't searched for in DFT.", "zero_point_terms": "They are harmonic, from the vibrations of 6 atoms at and around the reacting bonds, with all the others held. Each is for r²SCAN+rVV10's own states, and needn't suit a method whose value is between others.", "warnings": "The optimiser's points go through the program's interface for dynamics, which can warn of a trajectory's energy whenever the search jumps to an unrelated structure. A real change of electronic state at a given structure shows against its single point, and is then listed as a doubt."}, "known_errors": ["This sort of step missed our check against measurements. Against 3 measured activation energies for an H atom to take hydrogen from silicon or diamond, with zero-point terms added and the lowest of our mechanisms for each, r²SCAN+rVV10 was off by 0.15 eV on average (131% of their mean size), and too low in each. Most of that error is diamond's, as silicon has almost no barrier.", "In 94 random steps of this kind, a second search with two to four times the tries found a path more than 0.1 eV lower, or one with no barrier, in 6, where barriers averaged 1.0 eV. Six slower ones hadn't ended, and neither search can find a mechanism that wasn't among its routes.", "On our structures, mostly of non-metals, VASP's single points repeated 133 of r²SCAN+rVV10's barriers to 0.008 eV on average (1% of their mean size), and 159 reaction energies to 0.012 eV (1%). A finer k-mesh moved such values by under 0.01 eV on average (under 1%), and by 0.17 eV at most.", "Energies are electronic ones, extrapolated to no smearing, with no zero-point, thermal or entropy terms and no spin–orbit coupling. They hold for this slab and coverage, and the slab's size wasn't varied for this case."], "reacting_bonds": {"site_and_mechanism": "the radical bonds to the H atom", "bonds_to_form": ["H127–H125"], "bonds_to_break": ["N119–H125"]}, "outcome": "One saddle was found on the path.", "values": [{"quantity": "barrier", "definition": "The energy of the saddle less that of the path's start.", "eV": {"r²SCAN+rVV10": 0.23, "HSE06-D3(BJ)": 0.36, "rev-vdW-DF2": 0.09, "RPBE": 0.12}, "agreement": "The slab's 3 methods with dispersion span 0.27 eV, or 117% of r²SCAN+rVV10's value.", "zero_point_term_to_add_eV": {"r²SCAN+rVV10": -0.03}}, {"quantity": "saddle's energy from the gas", "definition": "The energy of the saddle less that of the reactants apart. It's negative where the saddle lies below the gas's level.", "eV": {"r²SCAN+rVV10": 0.17, "HSE06-D3(BJ)": 0.38, "rev-vdW-DF2": 0.02, "RPBE": 0.17}, "agreement": "The slab's 3 methods with dispersion agree on the sign, and span 0.36 eV, or 212% of r²SCAN+rVV10's value. RPBE, without dispersion, has the same sign as r²SCAN+rVV10.", "zero_point_term_to_add_eV": {"r²SCAN+rVV10": -0.03}}, {"quantity": "reverse barrier", "definition": "The energy of the saddle less that of the path's end.", "eV": {"r²SCAN+rVV10": 0.13, "HSE06-D3(BJ)": 0.12, "rev-vdW-DF2": 0.11, "RPBE": 0.18}, "agreement": "The slab's 3 methods with dispersion span 0.02 eV, or 15% of r²SCAN+rVV10's value.", "zero_point_term_to_add_eV": {"r²SCAN+rVV10": -0.07}}, {"quantity": "largest rise", "definition": "Each method's own largest rise from one state to a later one, between the reactants and the products, among the states that it calculated. In r²SCAN+rVV10 it's from the path's start to the saddle.", "eV": {"r²SCAN+rVV10": 0.23, "HSE06-D3(BJ)": 0.38, "rev-vdW-DF2": 0.09, "RPBE": 0.17}, "agreement": "The slab's 3 methods with dispersion span 0.29 eV, or 126% of r²SCAN+rVV10's value.", "zero_point_term_to_add_eV": {"r²SCAN+rVV10": -0.03}}, {"quantity": "adsorption energy", "definition": "The energy of the path's start less that of the reactants apart. It's negative where the gas binds, before it reacts. Only places near the reacting sites were searched.", "eV": {"r²SCAN+rVV10": -0.06, "HSE06-D3(BJ)": 0.02, "rev-vdW-DF2": -0.08, "RPBE": 0.05}, "agreement": "The slab's 3 methods with dispersion lie on both sides of zero, and span 0.10 eV. RPBE, without dispersion, has the opposite sign to r²SCAN+rVV10.", "zero_point_term_to_add_eV": {"r²SCAN+rVV10": 0.0}}, {"quantity": "reaction energy", "definition": "The energy of the products apart less that of the reactants apart. It's negative where the step releases energy. The surface after was relaxed from this path's end, and may not be in its lowest form.", "eV": {"r²SCAN+rVV10": 0.09, "HSE06-D3(BJ)": 0.33, "rev-vdW-DF2": -0.03, "RPBE": -0.02}, "agreement": "The slab's 3 methods with dispersion lie on both sides of zero, and span 0.36 eV.", "zero_point_term_to_add_eV": {"r²SCAN+rVV10": -0.03}}, {"quantity": "reaction energy before anything leaves", "definition": "The energy of the path's end less that of the reactants apart.", "eV": {"r²SCAN+rVV10": 0.04, "HSE06-D3(BJ)": 0.26, "rev-vdW-DF2": -0.09, "RPBE": -0.02}, "agreement": "The slab's 3 methods with dispersion disagree on the sign, and span 0.35 eV.", "zero_point_term_to_add_eV": {"r²SCAN+rVV10": 0.03}}, {"quantity": "desorption energy of what leaves", "definition": "The energy of the products apart less that of the path's end. It includes the surface's relaxation afterwards, and no barrier to it was searched for.", "eV": {"r²SCAN+rVV10": 0.05, "HSE06-D3(BJ)": 0.07, "rev-vdW-DF2": 0.06, "RPBE": -0.01}, "agreement": "The slab's 3 methods with dispersion agree on the sign, and span 0.02 eV.", "zero_point_term_to_add_eV": {"r²SCAN+rVV10": -0.07}}], "rate_constants": {"about": "log₁₀ of rates in s⁻¹ over one saddle at one site, by harmonic transition-state theory. Each takes its method's energies, and r²SCAN+rVV10's quantum vibrations of the atoms that the zero-point terms cover, with those under 50 cm⁻¹ raised to that. The spread is that of the methods with dispersion. It isn't the whole error, since tunnelling, other paths, anharmonic motion and the other atoms' entropy are left out. None is given where a barrier is too low for the theory, or from a molecule that the method binds by under 3kT. They haven't been checked against measurements, and aren't rates of growth or etching.", "tables": [{"of": "From the gas over the saddle. It's for a free site and an ideal gas at 1 Torr, and holds while adsorbed molecules mostly desorb again. None is given where they would mostly fill the site.", "rates": [{"celsius": 400, "log10_per_second": {"r²SCAN+rVV10": 4.6, "HSE06-D3(BJ)": 3.1, "rev-vdW-DF2": null, "RPBE": 4.7}}, {"celsius": 550, "log10_per_second": {"r²SCAN+rVV10": 4.8, "HSE06-D3(BJ)": 3.6, "rev-vdW-DF2": null, "RPBE": 4.9}}, {"celsius": 700, "log10_per_second": {"r²SCAN+rVV10": 5.0, "HSE06-D3(BJ)": 3.9, "rev-vdW-DF2": null, "RPBE": 5.0}}]}]}, "notes": ["In the potential, 10 of the 10 paths that were found reached the product with no saddle."], "states": {"about": "All of these are r²SCAN+rVV10's, unless a key names another method. An atom's number is its place in the cell, and a bonded neighbour is any atom within about 1.3 times the sum of the covalent radii, which at a saddle can be a mere contact. Energies count from the surface before the step, with any arriving gas far away. An imaginary wavenumber is from DFT's curvature along a direction that the optimiser's model gave, so its size is a lower limit. Stiff vibrations are the harmonic ones above 1300 cm⁻¹, of the atoms around the reacting bonds alone. Atoms' moments are Hirshfeld's. A slab's gap and edges are those of the whole thin slab at its k-points, surface states and underside included, so they aren't the material's own. Those points omit Γ, so they can overstate even the slab's gap, and serve only to compare states. Where a molecule has no bound empty level, its LUMO is a state of its box. The dipole is the whole cell's, and is positive where its positive end is on top.", "in_order": [{"state": "the surface before the step", "is": "a minimum", "lengths_Å": {"N119–H125": 1.02}, "stiff_vibrations_per_cm": [3474], "bonded_neighbours_Å": {"N119": "H125 1.02, In10 2.25, In7 2.26, In6 2.26", "H125": "N119 1.02"}, "bader_charges_e": {"N119": -1.35, "H125": 0.35}, "gap_eV": {"r²SCAN+rVV10": 1.17, "HSE06-D3(BJ)": 1.77}, "band_edges_from_the_vacuum_eV": {"r²SCAN+rVV10": {"highest_filled": -5.23, "lowest_empty": -4.07}, "HSE06-D3(BJ)": {"highest_filled": -5.61, "lowest_empty": -3.83}}, "dipole_e_Å": 1.78}, {"state": "the arriving gas", "is": "an atom of H", "bonded_neighbours_Å": {"H127": "none"}, "bader_charges_e": {"H127": 0.0}, "moments_muB": {"molecule": 1.0, "H127": 1.0}}, {"state": "the path's start", "is": "a minimum", "energy_eV": -0.06, "lengths_Å": {"H127–H125": 1.61, "N119–H125": 1.03}, "stiff_vibrations_per_cm": [3159], "bonded_neighbours_Å": {"N119": "H125 1.03, In6 2.25, In10 2.25, In7 2.25", "H125": "N119 1.03", "H127": "none"}, "bader_charges_e": {"N119": -1.34, "H125": 0.34, "H127": -0.01}, "moments_muB": {"cell": 1.0, "H127": 0.82}, "gap_eV": {"r²SCAN+rVV10": 1.16, "HSE06-D3(BJ)": 1.77}, "dipole_e_Å": 1.73}, {"state": "the saddle", "is": "a saddle", "energy_eV": 0.17, "lengths_Å": {"H127–H125": 0.85, "N119–H125": 1.39}, "angles_deg": {"N119–H125–H127": 180}, "imaginary_wavenumber_per_cm": 788, "stiff_vibrations_per_cm": [2414], "bonded_neighbours_Å": {"N119": "In10 2.25, In6 2.25, In7 2.25", "H125": "H127 0.85", "H127": "H125 0.85"}, "bader_charges_e": {"N119": -1.13, "H125": 0.17, "H127": -0.1}, "moments_muB": {"cell": 1.0, "N119": 0.55, "H127": 0.26}, "gap_eV": {"r²SCAN+rVV10": 1.14, "HSE06-D3(BJ)": 1.74}, "dipole_e_Å": 1.59}, {"state": "the path's end", "is": "a minimum", "energy_eV": 0.04, "lengths_Å": {"H127–H125": 0.75, "N119–H125": 2.27}, "stiff_vibrations_per_cm": [4305], "bonded_neighbours_Å": {"N119": "In10 2.24, In6 2.24, In7 2.24", "H125": "H127 0.75", "H127": "H125 0.75"}, "bader_charges_e": {"N119": -1.05, "H125": 0.03, "H127": -0.03}, "moments_muB": {"cell": 1.0, "N119": 0.79}, "gap_eV": {"r²SCAN+rVV10": 1.13, "HSE06-D3(BJ)": 1.73}, "dipole_e_Å": 1.59}, {"state": "the surface after the step", "is": "a minimum", "bonded_neighbours_Å": {"N119": "In10 2.24, In7 2.24, In6 2.24"}, "bader_charges_e": {"N119": -1.04}, "moments_muB": {"cell": 1.0, "N119": 0.83}, "gap_eV": {"r²SCAN+rVV10": 1.14, "HSE06-D3(BJ)": 1.73}, "band_edges_from_the_vacuum_eV": {"r²SCAN+rVV10": {"highest_filled": -5.45, "lowest_empty": -4.32}, "HSE06-D3(BJ)": {"highest_filled": -5.81, "lowest_empty": -4.08}}, "dipole_e_Å": 1.61}, {"state": "the leaving gas", "is": "a molecule of H₂", "lengths_Å": {"H127–H125": 0.74}, "stiff_vibrations_per_cm": [4429], "bonded_neighbours_Å": {"H125": "H127 0.74", "H127": "H125 0.74"}, "bader_charges_e": {"H125": 0.0, "H127": 0.0}, "homo_lumo_gap_eV": {"r²SCAN+rVV10": 10.91, "HSE06-D3(BJ)": 11.49}}]}, "structures": {"about": "Positions in Å of the reacting groups and the atoms that hold them, with the vacuum along +z. The slab is periodic in its plane, so two bonded atoms may be printed a cell apart. The minima and saddles are r²SCAN+rVV10's.", "the path's start": "In6 4.00 3.68 17.30; In7 1.19 5.31 17.30; In10 4.01 6.94 17.30; N119 3.07 5.31 18.54; H125 3.07 5.30 19.58; H127 2.99 5.00 21.15", "the saddle": "In6 4.01 3.67 17.30; In7 1.17 5.31 17.30; In10 4.01 6.95 17.30; N119 3.07 5.31 18.52; H125 3.06 5.31 19.91; H127 3.07 5.31 20.76", "the path's end": "In6 4.02 3.66 17.30; In7 1.17 5.31 17.30; In10 4.02 6.96 17.30; N119 3.07 5.31 18.49; H125 3.04 5.31 20.77; H127 3.04 5.31 21.52"}, "run_times": ["relaxations with the learned potential PET-MAD and D3(BJ) (126 atoms): 28 s on 8 vCPUs (Intel Xeon).", "search for the step's paths with the learned potential PET-MAD and D3(BJ) (127 atoms): 465 s on 16 vCPUs (AMD EPYC).", "r²SCAN+rVV10 relaxation in our DFT code, with the learned potential PET-MAD choosing the steps, 3 runs (125 to 127 atoms): 95 to 730 s each on 16 vCPUs (AMD EPYC, Intel Xeon).", "r²SCAN+rVV10 single point in our DFT code, with a search for lower electronic states, 6 runs (125 to 127 atoms): 188 to 1,300 s each on 16 vCPUs (AMD EPYC, Intel Xeon).", "r²SCAN+rVV10 relaxation of a molecule in our DFT code, with the learned potential PET-MAD choosing the steps, 2 runs (1 to 2 atoms): 37 to 53 s each on 8 vCPUs (AMD EPYC, Intel Xeon).", "r²SCAN+rVV10 single point of a molecule in our DFT code, with a search for lower electronic states, 2 runs (1 to 2 atoms): 19 to 44 s each on 8 vCPUs (AMD EPYC).", "r²SCAN+rVV10 search for saddles and their ends in our DFT code, with the learned potential PET-MAD choosing the steps (127 atoms): 3,726 s on 16 vCPUs (Intel Xeon).", "rev-vdW-DF2 single point of a molecule in our DFT code, with a search for lower electronic states, 2 runs (1 to 2 atoms): 11 to 23 s each on 8 vCPUs (AMD EPYC).", "RPBE single point of a molecule in our DFT code, with a search for lower electronic states, 2 runs (1 to 2 atoms): 16 s each on 8 vCPUs (AMD EPYC, Intel Xeon).", "HSE06-D3(BJ) single point of a molecule in our DFT code, with a search for lower electronic states, 2 runs (1 to 2 atoms): 11 to 15 s each on 8 vCPUs (AMD EPYC).", "rev-vdW-DF2 single point in our DFT code, with a search for lower electronic states (126 atoms): 379 s on 16 vCPUs (Intel Xeon).", "RPBE single point in our DFT code, with a search for lower electronic states (126 atoms): 162 s on 16 vCPUs (AMD EPYC).", "HSE06-D3(BJ) single point in our DFT code, with a search for lower electronic states (126 atoms): 1,490 s on 16 vCPUs (AMD EPYC).", "rev-vdW-DF2 single points on 4 structures in our DFT code, with a search for lower electronic states (127 atoms): 1,700 s on 16 vCPUs (Intel Xeon).", "RPBE single points on 4 structures in our DFT code, with a search for lower electronic states (127 atoms): 1,027 s on 16 vCPUs (Intel Xeon 6975P-C).", "HSE06-D3(BJ) single points on 4 structures in our DFT code, with a search for lower electronic states (127 atoms): 124 s on one H100.", "r²SCAN+rVV10 force constants by finite differences in our DFT code, 5 runs (125 to 127 atoms): 1,414 to 2,457 s each on 16 vCPUs (AMD EPYC, Intel Xeon, Intel Xeon 6975P-C).", "r²SCAN+rVV10 force constants by finite differences in our DFT code, 2 runs (1 to 2 atoms): 23 to 40 s each on 8 vCPUs (AMD EPYC)."]}